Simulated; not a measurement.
{"material": "amorphous SiO₂/largely crystalline HfO₂ with an oxide layer of 75% La and 25% B", "family": "dipole layers between amorphous silica and largely crystalline hafnia", "design": {"dopant": "B", "codopant": "La", "share": 75}, "added_cations_1e14_per_cm2": {"B": 1.81, "La": 5.44}, "method": "Learned potentials made this structure. NEP89 quenched the two films, and PET-MAD relaxed them, and then, with every mass set to 25 u, melted the middle of the stack at 5000 K, held it at 3200 K for 4.5 ps, cooled it to 1400 K in 9 ps and then to 100 K, and relaxed it. r²SCAN at 500 eV (PAW, Γ point, dipole correction) then relaxed it for up to 12 steps, towards 0.12 eV/Å. Atoms tagged 0 stayed where the potentials put them, and those tagged 2 moved as one body. The undoped stacks' and crystalline oxides' values were calculated beforehand in the DFT code, with the same PAW files. A threshold shift is the vacuum step of a blank, which is the same stack with a layer of HfO₂, less this stack's.", "check_against_measurements": "This method missed its check: for six elements, differences between mean shifts were 0.32 V off, where 0.25 was allowed and predicting no change gives 0.44. That supports a large change's direction, and not its size. The other quantities are unchecked.", "limits": "There is no silicon channel, gate metal or fixed charge, and the layer was put at the interface by hand. The potentials have no explicit long-range electrostatics. PET-MAD's energies favour large dipoles more than r²SCAN's do, so it probably exaggerates differences between layers. The slab's free faces can set its gap. The melt's height is fixed by an assumed volume for each oxide, which the added thickness mostly repeats.", "note": "This is one small glass. Its step scatters from glass to glass by 0.6 to 1.2 V, depending on the layer, so only the mean of many is a prediction. A state's shares are as the DFT code divides it among the atoms, and another division would give other shares.", "zero_of_the_shifts": "The blank only adds HfO₂ to HfO₂, which should shift nothing, yet its vacuum step lies 0.26 ± 0.05 V from that of the stack with no layer, for an unknown cause. So the zero of these shifts is unsure by about that much, and those from the blank were mostly more negative than the measured ones.", "threshold_shift_of_all_cells_V": {"mean": -0.609, "standard_error": 0.068, "cells": 127, "mean_from_the_stack_with_no_layer": -0.345}, "r2SCAN": {"vacuum_step_hafnia_less_silica_eV": -0.524, "slab_gap_eV": 4.253, "highest_filled_state_shares": {"Si": 0.0, "O": 0.96, "Hf": 0.04, "B": 0.0, "La": 0.0}, "lowest_empty_state_shares": {"Si": 0.0, "O": 0.38, "Hf": 0.61, "B": 0.0, "La": 0.0}, "threshold_shift_V": -1.451, "largest_force_left_eV_per_angstrom": 0.061, "dopants": {"B": {"effective_coordination_number": 2.99, "oxygen_bond_angstrom": 1.377, "share_of_its_oxygens_on_Si": 0.0, "share_of_its_oxygens_on_Hf": 0.67}, "La": {"effective_coordination_number": 5.26, "oxygen_bond_angstrom": 2.426, "share_of_its_oxygens_on_Si": 0.33, "share_of_its_oxygens_on_Hf": 0.63}}, "Si_O_Si_bridges": 42, "oxygens_on_one_Si": 12, "O_O_bonds": 0}, "structure_from_the_learned_potentials": {"cell_angstrom": [10.5, 10.5, 29.0], "elements": "Si Si O O O Si O Si Si O O Si O O Si O O O O O O Si O O Si Si Si Si O O O Si O O O O Si O Si O O O O O Si O O O Si O O Si O Si O O Si O O O Si O Si O O O O O Si O Si O O O O Hf O Hf O Hf O O Hf O Hf Hf O O Hf O O O Hf O Hf O Hf O O O Hf O Hf O Hf Hf O Hf O O O O O O O O O O O O Hf O O O O Hf Hf O O Hf O O O Hf Hf Hf O Hf O O Hf O O O O B O O O La O O B O O La O La La O O La La O", "tags": "01101100010001111011011010111101100111011111110010010011101000001100010021211111222212222112121221111122111221211121212122121212122221222111221111111111111111111111", "positions_angstrom": [[5.265, 9.789, 6.079], [7.534, 5.771, 9.063], [9.108, 4.19, 14.168], [4.364, 3.748, 6.484], [8.561, 5.278, 10.18], [9.556, 9.132, 18.844], [2.082, 4.79, 7.134], [4.171, 7.804, 8.092], [0.012, 1.104, 6.806], [3.382, 9.235, 11.639], [4.382, 6.175, 7.812], [0.307, 8.926, 5.814], [2.952, 1.602, 7.289], [0.703, 3.038, 13.496], [9.456, 8.456, 11.212], [8.904, 1.807, 13.105], [6.992, 5.396, 12.401], [5.263, 8.869, 7.456], [9.846, 3.531, 11.368], [0.455, 7.975, 11.78], [6.665, 4.502, 8.605], [4.794, 8.651, 10.999], [1.771, 2.924, 9.03], [0.81, 10.486, 5.918], [2.034, 2.374, 12.949], [8.231, 9.89, 6.051], [1.185, 6.478, 11.908], [6.906, 6.799, 11.59], [2.814, 6.155, 11.632], [2.623, 3.391, 11.832], [0.596, 0.721, 8.304], [6.152, 3.993, 12.392], [7.934, 10.19, 14.531], [3.448, 6.298, 5.443], [4.139, 8.991, 5.153], [9.179, 9.932, 11.744], [3.106, 0.333, 11.429], [6.271, 3.196, 10.925], [2.056, 1.378, 8.622], [0.867, 5.867, 13.319], [9.382, 8.229, 9.621], [0.429, 8.052, 15.198], [6.613, 6.738, 9.987], [5.477, 7.515, 12.06], [10.024, 4.64, 10.202], [4.269, 0.937, 12.418], [1.498, 8.148, 5.023], [10.365, 4.466, 8.611], [9.674, 3.214, 12.989], [6.758, 9.815, 5.393], [2.825, 8.132, 7.234], [5.595, 3.607, 9.47], [8.307, 6.558, 7.904], [2.994, 7.885, 5.626], [4.181, 7.97, 9.666], [2.894, 0.657, 9.833], [3.512, 4.686, 11.446], [8.932, 0.849, 6.443], [1.738, 0.923, 12.168], [9.318, 9.075, 5.125], [3.603, 5.219, 6.704], [0.397, 2.699, 6.696], [4.455, 2.186, 7.09], [5.073, 0.924, 6.254], [4.251, 4.407, 10.003], [0.622, 5.712, 10.613], [5.297, 2.321, 8.49], [10.45, 8.149, 7.233], [1.056, 3.74, 7.804], [5.926, 9.748, 10.855], [9.045, 8.014, 8.062], [8.076, 9.159, 7.484], [2.088, 5.698, 23.917], [2.256, 9.331, 14.364], [9.084, 5.698, 23.914], [1.531, 1.76, 16.314], [3.161, 0.484, 16.32], [3.967, 5.725, 19.829], [3.675, 4.744, 18.007], [4.86, 1.319, 17.253], [9.077, 2.889, 23.973], [2.082, 0.448, 23.923], [0.335, 1.74, 23.551], [0.338, 0.486, 21.967], [7.17, 0.184, 19.317], [9.09, 9.577, 22.454], [9.088, 0.45, 23.925], [0.334, 3.213, 22.165], [3.836, 6.988, 23.549], [7.667, 4.565, 16.982], [5.455, 6.903, 18.792], [5.585, 8.138, 23.976], [6.948, 6.403, 17.472], [5.581, 0.448, 23.91], [3.854, 0.146, 14.427], [7.343, 0.481, 21.967], [2.086, 4.326, 22.446], [5.238, 3.28, 16.846], [1.695, 2.202, 20.219], [0.394, 2.326, 18.048], [3.545, 1.485, 20.121], [5.207, 5.582, 16.405], [9.081, 4.324, 22.447], [7.322, 5.734, 21.967], [10.145, 5.951, 19.701], [4.36, 8.749, 19.126], [8.488, 1.715, 19.594], [5.578, 4.328, 22.45], [2.088, 2.89, 23.974], [5.759, 9.5, 20.317], [2.086, 8.14, 23.975], [5.429, 4.379, 20.353], [3.013, 7.424, 19.633], [9.322, 4.225, 20.382], [7.34, 8.459, 22.164], [5.548, 0.954, 15.308], [5.581, 5.696, 23.928], [9.006, 9.819, 20.268], [3.824, 0.479, 21.962], [2.732, 1.96, 14.349], [5.586, 9.57, 22.446], [5.578, 2.888, 23.974], [2.194, 4.728, 20.246], [3.837, 8.455, 22.156], [10.416, 1.162, 15.489], [3.83, 1.739, 23.543], [1.8, 3.744, 18.495], [3.833, 3.202, 22.148], [5.495, 1.507, 19.326], [7.335, 6.988, 23.551], [0.338, 8.459, 22.154], [0.34, 5.736, 21.962], [7.328, 3.208, 22.155], [10.437, 1.246, 19.724], [0.338, 6.992, 23.545], [2.087, 9.576, 22.448], [3.84, 5.732, 21.965], [6.736, 9.66, 15.984], [10.377, 7.827, 19.137], [2.624, 7.118, 15.283], [7.331, 1.742, 23.545], [9.091, 8.138, 23.977], [1.75, 3.725, 16.318], [3.026, 10.199, 19.633], [5.193, 9.103, 14.564], [4.672, 4.498, 17.054], [8.292, 6.172, 18.955], [7.051, 0.94, 17.321], [5.208, 9.668, 17.546], [7.736, 2.709, 15.511], [6.493, 2.94, 13.508], [4.663, 4.666, 12.611], [1.774, 8.164, 14.986], [8.266, 7.57, 11.936], [0.085, 10.301, 18.379], [10.269, 10.08, 13.914], [6.92, 7.625, 15.926], [0.442, 5.523, 15.463], [7.013, 0.584, 12.428], [8.107, 9.148, 18.034], [3.185, 2.148, 18.179], [4.768, 6.868, 14.503], [7.386, 3.762, 19.334], [0.487, 5.245, 18.099]]}, "structure_after_r2SCAN": {"cell_angstrom": [10.5, 10.5, 29.0], "elements": "Si Si O O O Si O Si Si O O Si O O Si O O O O O O Si O O Si Si Si Si O O O Si O O O O Si O Si O O O O O Si O O O Si O O Si O Si O O Si O O O Si O Si O O O O O Si O Si O O O O Hf O Hf O Hf O O Hf O Hf Hf O O Hf O O O Hf O Hf O Hf O O O Hf O Hf O Hf Hf O Hf O O O O O O O O O O O O Hf O O O O Hf Hf O O Hf O O O Hf Hf Hf O Hf O O Hf O O O O B O O O La O O B O O La O La La O O La La O", "tags": "01101100010001111011011010111101100111011111110010010011101000001100010021211111222212222112121221111122111221211121212122121212122221222111221111111111111111111111", "positions_angstrom": [[5.265, 9.789, 6.079], [7.533, 5.77, 9.059], [9.187, 4.35, 14.092], [4.364, 3.748, 6.484], [8.547, 5.265, 10.178], [9.768, 9.426, 18.697], [2.082, 4.79, 7.134], [4.171, 7.804, 8.092], [0.012, 1.104, 6.806], [3.431, 9.302, 11.634], [4.382, 6.175, 7.812], [0.307, 8.926, 5.814], [2.952, 1.602, 7.289], [0.764, 3.092, 13.494], [9.473, 8.544, 11.183], [8.95, 1.956, 13.063], [7.003, 5.477, 12.37], [5.263, 8.869, 7.456], [9.99, 3.629, 11.35], [0.483, 8.104, 11.738], [6.665, 4.502, 8.605], [4.827, 8.732, 10.955], [1.776, 2.924, 9.02], [0.81, 10.486, 5.918], [2.1, 2.48, 12.904], [8.231, 9.89, 6.051], [1.206, 6.597, 11.808], [6.935, 6.873, 11.551], [2.819, 6.249, 11.483], [2.614, 3.494, 11.752], [0.596, 0.721, 8.304], [6.142, 4.09, 12.348], [8.029, 10.33, 14.4], [3.448, 6.298, 5.443], [4.139, 8.991, 5.153], [9.187, 10.032, 11.67], [3.156, 0.397, 11.404], [6.265, 3.253, 10.906], [2.056, 1.378, 8.622], [0.925, 5.942, 13.201], [9.375, 8.27, 9.604], [0.488, 8.198, 15.083], [6.627, 6.771, 9.955], [5.514, 7.603, 12.008], [10.049, 4.728, 10.182], [4.335, 1.037, 12.332], [1.498, 8.148, 5.023], [10.365, 4.466, 8.611], [9.758, 3.338, 12.96], [6.758, 9.815, 5.393], [2.825, 8.132, 7.234], [5.584, 3.624, 9.451], [8.307, 6.558, 7.904], [2.994, 7.885, 5.626], [4.178, 8.01, 9.657], [2.911, 0.663, 9.807], [3.51, 4.778, 11.367], [8.932, 0.849, 6.443], [1.802, 1.008, 12.151], [9.318, 9.075, 5.125], [3.603, 5.219, 6.704], [0.397, 2.699, 6.696], [4.455, 2.186, 7.09], [5.073, 0.924, 6.254], [4.243, 4.444, 9.932], [0.57, 5.901, 10.505], [5.297, 2.321, 8.49], [10.45, 8.149, 7.233], [1.056, 3.74, 7.804], [5.952, 9.824, 10.774], [9.045, 8.014, 8.062], [8.076, 9.159, 7.484], [2.263, 5.987, 23.764], [2.37, 9.44, 14.311], [9.258, 5.987, 23.76], [1.668, 1.932, 16.257], [3.281, 0.627, 16.241], [4.112, 5.982, 19.678], [3.84, 4.941, 17.87], [4.974, 1.518, 17.125], [9.252, 3.178, 23.82], [2.257, 0.736, 23.77], [0.509, 2.029, 23.398], [0.513, 0.775, 21.814], [7.342, 0.435, 19.175], [9.265, 9.866, 22.3], [9.263, 0.738, 23.772], [0.509, 3.501, 22.012], [4.011, 7.277, 23.396], [7.764, 4.735, 16.908], [5.595, 7.148, 18.667], [5.76, 8.427, 23.823], [7.077, 6.601, 17.366], [5.756, 0.736, 23.756], [3.947, 0.273, 14.365], [7.518, 0.77, 21.814], [2.261, 4.614, 22.293], [5.316, 3.462, 16.608], [1.876, 2.489, 20.103], [0.531, 2.592, 17.95], [3.717, 1.775, 19.99], [5.347, 5.779, 16.267], [9.256, 4.612, 22.294], [7.496, 6.023, 21.814], [10.327, 6.231, 19.548], [4.5, 9.006, 19.022], [8.648, 1.961, 19.447], [5.753, 4.617, 22.297], [2.263, 3.179, 23.821], [5.943, 9.753, 20.175], [2.26, 8.429, 23.822], [5.576, 4.637, 20.206], [3.151, 7.674, 19.488], [9.524, 4.496, 20.234], [7.515, 8.747, 22.011], [5.65, 1.087, 15.189], [5.756, 5.985, 23.775], [9.192, 10.081, 20.122], [3.998, 0.768, 21.809], [2.865, 2.11, 14.274], [5.761, 9.858, 22.293], [5.753, 3.177, 23.821], [2.333, 5.012, 20.092], [4.012, 8.743, 22.003], [10.582, 1.255, 15.447], [4.005, 2.027, 23.39], [1.946, 4.005, 18.349], [4.008, 3.491, 21.995], [5.654, 1.772, 19.175], [7.51, 7.276, 23.398], [0.513, 8.747, 22.001], [0.515, 6.024, 21.809], [7.503, 3.497, 22.002], [10.605, 1.528, 19.63], [0.513, 7.281, 23.392], [2.262, 9.865, 22.295], [4.015, 6.02, 21.812], [6.871, 9.837, 15.884], [10.557, 8.095, 18.96], [2.653, 7.219, 15.211], [7.506, 2.03, 23.392], [9.266, 8.427, 23.824], [1.876, 3.916, 16.192], [3.206, 10.47, 19.539], [5.303, 9.236, 14.491], [4.796, 4.685, 16.888], [8.469, 6.441, 18.794], [7.17, 1.183, 17.176], [5.359, 9.881, 17.438], [7.755, 2.895, 15.436], [6.491, 3.045, 13.458], [4.657, 4.77, 12.531], [1.838, 8.29, 14.905], [8.297, 7.637, 11.904], [0.343, 10.58, 18.303], [10.354, 10.24, 13.834], [7.118, 7.824, 15.855], [0.488, 5.679, 15.388], [7.065, 0.704, 12.348], [8.33, 9.482, 17.872], [3.308, 2.362, 18.031], [4.779, 7.045, 14.42], [7.556, 4.008, 19.247], [0.634, 5.498, 17.942]]}, "run_times": ["melt and quench of 2 cells with the learned potential PET-MAD, 64 runs (164 atoms): 2,073 to 5,187 s each on 4 vCPUs (AMD EPYC, Intel Xeon).", "r²SCAN relaxation, 127 runs (164 atoms): 141 to 1,256 s each on 16 vCPUs (AMD EPYC, Intel Xeon).", "HSE06 single point, 4 runs (164 atoms): 614 to 1,033 s each on 16 vCPUs (Intel Xeon)."]}